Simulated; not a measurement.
{"material": "amorphous Si₀.₇Al₀.₃O₁.₈₅ on monolayer MoTe₂", "family": "amorphous insulators on monolayer channels", "design": {"channel": "MoTe2", "host": "Si", "guest": "Al", "share": 0.3, "nitrogen": 0}, "what": "one periodic stack of amorphous Si₀.₇Al₀.₃O₁.₈₅ and monolayer MoTe₂, with two interfaces", "formula": "Al16Mo12H8O104Si38Te24", "method": "A stack is periodic, with one perfect trigonal prismatic sheet of 12 formula units between the two faces of a film of the insulator. The film was melted and quenched alone by the learned potential PET-MAD, with every mass set to 25 u, and four hydrogens on each face, which extra anions balance (two H₂O in an oxide). Restraints kept it within 21 Å, the anions apart, and each hydrogen on an anion near its face. That potential, with D3's dispersion, laid the sheet on the film and set the stack's height. Then r²SCAN+rVV10 relaxed its atoms for up to about eight steps at Γ, and r²SCAN at one other k-point lined up the sheet and the film's middle by the potentials at their atoms. The insulator's edges are medians over 6 cells of the glass alone, which PET-MAD quenched and r²SCAN relaxed. They are from PBE0 with 1/ε∞ of exact exchange, in one snapshot of PET-MAD's zero-point and 300 K vibrations. The sheet is cut from the 2H crystal, as r²SCAN+rVV10 relaxes that. Its edges are the free sheet's in HSE06, each moved as spin–orbit coupling moves r²SCAN's. The code is our DFT code, but for the crystal, the spin–orbit shifts and the glass's ε∞, which are VASP's.", "check_against_measurements": {"summary": "This method failed its check, against 20 barriers for holes by photoemission on MoS₂ and WS₂ of one or more layers. A change of insulator was 1.31 eV off (root mean square), where 0.5 was allowed and predicting no change gives 1.28. The values were 1.0 eV off, and the worst, one each of TiO₂ and ZnO, 2.5 eV. Three changes of channel on silica were 0.95 eV off, against 0.57. Six conduction edges by internal photoemission were from 0.4 eV too low to 1.4 eV too high. These figures are from before hydrogen was tethered to the anions in the melt. The channel's gap, which the barrier for electrons subtracts, is unchecked, as are the density, the permittivity and the bonds.", "properties": {}}, "caveats": ["The barriers rest on the dipoles of the film's faces, which the potential and the assumed amount of hydrogen set, and the standard errors leave that out. The potential feels no long-range field, and nothing keeps a film unpolarised. So a stack's barriers are for the film's middle, between faces whose own can differ by 2 eV. An insulator that is grown on a sheet may meet it quite differently, and its screening of the sheet's gap isn't included.", "A stack has a gap if r²SCAN gives it over 0.3 eV at its one k-point. The others are averaged in, and the mean is unsound if they are the majority.", "By our own rule, a cell is partly crystallised if its cations' strongest Bragg peak is over half a perfect crystal's. Glassy ones have 0.15 to 0.4 of it, and some lie between.", "The hybrid's gaps of these glasses can miss those of real films by about 2 eV either way. Silica's is 9.9 eV against a measured 8.9 (Afanas'ev and Stesmans, 2000).", "The quick quench leaves defects in some films, such as molecules of water, or silicon with under four anions."], "against_photoemission": "This very pair wasn't compared. In the check's SiO₂ on multilayer MoTe₂, the insulator's conduction edge over the channel's valence edge is 0.28 eV below one group's measured value. This design may miss by another amount.", "this_stack": {"electron_barrier_ev": 1.872, "hole_barrier_ev": 5.693, "r2scan_gap_at_one_k_point_ev": 1.531}, "mean_of_all_stacks": {"electron_barrier_ev": 2.535, "hole_barrier_ev": 5.03, "percent_with_a_gap": 100.0}, "partly_crystallised": false, "strongest_bragg_peak_of_the_cations": 0.16, "closest_pair_across_without_hydrogen": {"atoms": "Te–O", "angstrom": 3.28}, "hydrogens_on_no_anion": 0, "oxygens_with_two_or_more_hydrogens": 0, "silicons_with_under_four_anions": 0, "quench_ps": 14.1, "structure_from_learned_potential": {"lattice_angstrom": [[12.271, 0.0, 0.0], [-6.135, 10.627, 0.0], [0.0, 0.0, 27.985]], "sites_fractional": [["Mo", 0.1575, 0.6489, 0.0626], ["Te", 0.8219, 0.3138, 0.9978], ["Te", 0.8243, 0.3159, 0.1269], ["Mo", 0.3233, 0.9807, 0.0644], ["Te", 0.9904, 0.6494, 0.999], ["Te", 0.99, 0.6464, 0.1275], ["Mo", 0.1566, 0.1493, 0.0637], ["Te", 0.8248, 0.8148, 0.9988], ["Te", 0.8212, 0.8139, 0.1274], ["Mo", 0.324, 0.4813, 0.0617], ["Te", 0.9906, 0.1481, 0.9986], ["Te", 0.9892, 0.1492, 0.127], ["Mo", 0.4894, 0.8147, 0.0627], ["Te", 0.157, 0.482, 0.9981], ["Te", 0.158, 0.4815, 0.1258], ["Mo", 0.4899, 0.3143, 0.0628], ["Te", 0.1551, 0.9806, 0.0014], ["Te", 0.1563, 0.982, 0.1283], ["Mo", 0.6569, 0.6478, 0.0621], ["Te", 0.3233, 0.3126, 0.9982], ["Te", 0.3242, 0.3163, 0.1267], ["Mo", 0.8236, 0.9814, 0.0628], ["Te", 0.4904, 0.6487, 0.9979], ["Te", 0.4904, 0.6472, 0.1263], ["Mo", 0.6573, 0.1483, 0.0633], ["Te", 0.3236, 0.8166, 0.9987], ["Te", 0.3229, 0.8129, 0.1275], ["Mo", 0.8234, 0.4812, 0.0624], ["Te", 0.489, 0.1455, 0.0], ["Te", 0.491, 0.1488, 0.1279], ["Mo", 0.9889, 0.8139, 0.0644], ["Te", 0.6558, 0.4796, 0.998], ["Te", 0.6569, 0.4817, 0.1262], ["Mo", 0.9897, 0.3152, 0.0622], ["Te", 0.6566, 0.9816, 0.9988], ["Te", 0.6573, 0.9809, 0.1267], ["O", 0.8281, 0.6997, 0.4677], ["Si", 0.7943, 0.7188, 0.6557], ["O", 0.513, 0.1008, 0.2874], ["Si", 0.8353, 0.4675, 0.5476], ["Si", 0.6251, 0.5328, 0.5802], ["Si", 0.0965, 0.1032, 0.5889], ["O", 0.4848, 0.4185, 0.5921], ["Si", 0.7466, 0.3897, 0.804], ["O", 0.8398, 0.0087, 0.7038], ["Si", 0.2811, 0.5228, 0.6096], ["O", 0.158, 0.8002, 0.6074], ["Si", 0.5301, 0.257, 0.4259], ["O", 0.6782, 0.1522, 0.7314], ["O", 0.5139, 0.1832, 0.4746], ["O", 0.3941, 0.2608, 0.4219], ["O", 0.4078, 0.3108, 0.7708], ["Si", 0.3049, 0.2891, 0.8164], ["O", 0.6163, 0.642, 0.5449], ["O", 0.9057, 0.5584, 0.4214], ["Si", 0.9229, 0.8416, 0.3323], ["O", 0.3252, 0.0024, 0.5349], ["O", 0.6321, 0.947, 0.6541], ["O", 0.6058, 0.7795, 0.2622], ["O", 0.4858, 0.2284, 0.8943], ["O", 0.1649, 0.5483, 0.6052], ["O", 0.1004, 0.9782, 0.6049], ["O", 0.9134, 0.1332, 0.7875], ["Si", 0.5778, 0.4494, 0.2699], ["O", 0.0487, 0.8881, 0.3012], ["Si", 0.7648, 0.2468, 0.6194], ["O", 0.2525, 0.3586, 0.4482], ["O", 0.7345, 0.8681, 0.4991], ["O", 0.2609, 0.4385, 0.6563], ["Si", 0.7004, 0.7289, 0.7525], ["O", 0.282, 0.0701, 0.748], ["O", 0.4034, 0.418, 0.842], ["O", 0.736, 0.2593, 0.8233], ["O", 0.4714, 0.3992, 0.2287], ["Si", 0.3059, 0.271, 0.467], ["O", 0.9712, 0.5901, 0.5547], ["O", 0.2892, 0.9213, 0.2614], ["Si", 0.9205, 0.699, 0.4275], ["Al", 0.1166, 0.6429, 0.5796], ["Si", 0.3516, 0.352, 0.5632], ["O", 0.0615, 0.2522, 0.7162], ["O", 0.3932, 0.6589, 0.3939], ["Si", 0.1959, 0.7575, 0.7821], ["O", 0.5939, 0.9837, 0.8092], ["O", 0.8666, 0.2206, 0.6445], ["O", 0.1188, 0.5375, 0.2415], ["O", 0.3182, 0.1232, 0.3197], ["O", 0.6708, 0.3702, 0.4186], ["Si", 0.2488, 0.5465, 0.2603], ["Si", 0.9177, 0.2286, 0.4435], ["Si", 0.7083, 0.8897, 0.6787], ["O", 0.1258, 0.636, 0.7486], ["Al", 0.3023, 0.0831, 0.3865], ["O", 0.6854, 0.5934, 0.6311], ["O", 0.0721, 0.8116, 0.4401], ["Al", 0.1925, 0.287, 0.6743], ["O", 0.2866, 0.4384, 0.5639], ["Al", 0.0315, 0.5223, 0.7917], ["O", 0.6169, 0.7532, 0.3542], ["Al", 0.2113, 0.808, 0.4083], ["Si", 0.3702, 0.113, 0.8665], ["O", 0.1262, 0.8951, 0.6891], ["O", 0.6617, 0.12, 0.5919], ["O", 0.229, 0.5529, 0.488], ["Si", 0.4498, 0.9336, 0.8233], ["O", 0.2787, 0.0023, 0.9037], ["Si", 0.8152, 0.4116, 0.4381], ["Al", 0.1328, 0.985, 0.4565], ["O", 0.9026, 0.7405, 0.374], ["O", 0.4982, 0.2126, 0.7077], ["O", 0.5472, 0.3328, 0.3067], ["Al", 0.8837, 0.0084, 0.5012], ["O", 0.2625, 0.5548, 0.3168], ["O", 0.9238, 0.9625, 0.3576], ["Si", 0.1739, 0.4322, 0.4529], ["O", 0.4542, 0.7353, 0.506], ["O", 0.0365, 0.3339, 0.4736], ["O", 0.2469, 0.9255, 0.3637], ["O", 0.6421, 0.4149, 0.8303], ["O", 0.4336, 0.9277, 0.6104], ["O", 0.7181, 0.4948, 0.5542], ["O", 0.2958, 0.2382, 0.688], ["O", 0.3703, 0.6658, 0.2359], ["Si", 0.4847, 0.7961, 0.257], ["O", 0.3475, 0.838, 0.7839], ["O", 0.8017, 0.7753, 0.2972], ["O", 0.7099, 0.3779, 0.7468], ["Al", 0.9385, 0.1549, 0.6734], ["O", 0.0388, 0.3859, 0.7893], ["O", 0.791, 0.8456, 0.7865], ["O", 0.8494, 0.3038, 0.4202], ["Si", 0.1406, 0.9526, 0.7428], ["O", 0.2999, 0.0051, 0.4449], ["O", 0.0638, 0.1621, 0.6376], ["O", 0.766, 0.8317, 0.6403], ["O", 0.1427, 0.6632, 0.8323], ["Al", 0.7053, 0.1304, 0.7899], ["Si", 0.6519, 0.7179, 0.3044], ["O", 0.9743, 0.9822, 0.4541], ["O", 0.1614, 0.474, 0.3997], ["O", 0.8339, 0.1105, 0.4779], ["Si", 0.3093, 0.7032, 0.4944], ["O", 0.8891, 0.5018, 0.8094], ["O", 0.9885, 0.0649, 0.5496], ["O", 0.7886, 0.7063, 0.7133], ["O", 0.8153, 0.4086, 0.4948], ["Si", 0.003, 0.0536, 0.4009], ["O", 0.6295, 0.7863, 0.7189], ["O", 0.1464, 0.0667, 0.3967], ["Si", 0.0466, 0.2651, 0.7756], ["O", 0.4888, 0.1649, 0.3767], ["Al", 0.8993, 0.9894, 0.7638], ["Si", 0.0772, 0.857, 0.6354], ["O", 0.2051, 0.1331, 0.4848], ["O", 0.7123, 0.4901, 0.2439], ["O", 0.2546, 0.7398, 0.5427], ["O", 0.6986, 0.2938, 0.6577], ["Al", 0.2076, 0.9484, 0.3058], ["Si", 0.4318, 0.9538, 0.2697], ["O", 0.9792, 0.1717, 0.4032], ["O", 0.4012, 0.3444, 0.5101], ["O", 0.5025, 0.9765, 0.4931], ["O", 0.2921, 0.7812, 0.4532], ["O", 0.1722, 0.2711, 0.7982], ["O", 0.2427, 0.2132, 0.5809], ["O", 0.2792, 0.1611, 0.843], ["O", 0.5821, 0.5653, 0.2986], ["O", 0.4428, 0.8489, 0.3041], ["Al", 0.5233, 0.7206, 0.5612], ["Si", 0.6471, 0.2573, 0.7114], ["O", 0.4165, 0.8586, 0.8745], ["O", 0.135, 0.848, 0.7803], ["O", 0.8286, 0.3599, 0.5819], ["O", 0.4238, 0.051, 0.829], ["O", 0.6046, 0.6013, 0.7785], ["O", 0.419, 0.6494, 0.6067], ["Si", 0.2544, 0.6022, 0.3704], ["O", 0.1907, 0.6886, 0.3688], ["Si", 0.5445, 0.7359, 0.4052], ["Al", 0.3076, 0.8875, 0.5747], ["O", 0.5836, 0.6551, 0.4401], ["Si", 0.5789, 0.972, 0.6044], ["O", 0.9302, 0.7499, 0.6353], ["Si", 0.4727, 0.1862, 0.3181], ["Si", 0.3724, 0.2067, 0.7256], ["O", 0.5878, 0.8719, 0.4274], ["Al", 0.6969, 0.7114, 0.4841], ["O", 0.0409, 0.9974, 0.7527], ["Al", 0.5919, 0.8997, 0.489], ["O", 0.4978, 0.9175, 0.225], ["Si", 0.4131, 0.0353, 0.4884], ["O", 0.2523, 0.422, 0.2405], ["Al", 0.5389, 0.4594, 0.8066], ["O", 0.6029, 0.8901, 0.5634], ["H", 0.4006, 0.4131, 0.2331], ["H", 0.1067, 0.6057, 0.2514], ["H", 0.1921, 0.3443, 0.2556], ["H", 0.7845, 0.5294, 0.2633], ["H", 0.4549, 0.8077, 0.8791], ["H", 0.1956, 0.9916, 0.9055], ["H", 0.5522, 0.2946, 0.8748], ["H", 0.1443, 0.6908, 0.8644]]}, "structure_after_r2scan": {"lattice_angstrom": [[12.271, 0.0, 0.0], [-6.135, 10.627, 0.0], [0.0, 0.0, 27.985]], "sites_fractional": [["Mo", 0.109, 0.5684, 0.0608], ["Te", 0.7742, 0.2292, 0.9956], ["Te", 0.7759, 0.2298, 0.1264], ["Mo", 0.2801, 0.8967, 0.061], ["Te", 0.9419, 0.563, 0.9959], ["Te", 0.9423, 0.563, 0.1262], ["Mo", 0.109, 0.0688, 0.0607], ["Te", 0.7754, 0.7289, 0.9954], ["Te", 0.7749, 0.7297, 0.1263], ["Mo", 0.2799, 0.3962, 0.0603], ["Te", 0.9423, 0.0635, 0.9954], ["Te", 0.9419, 0.0632, 0.1255], ["Mo", 0.4368, 0.7251, 0.0604], ["Te", 0.1085, 0.3969, 0.9979], ["Te", 0.1082, 0.3958, 0.1227], ["Mo", 0.4379, 0.2256, 0.0605], ["Te", 0.1075, 0.8959, 0.9992], ["Te", 0.1084, 0.8971, 0.1235], ["Mo", 0.609, 0.5681, 0.0608], ["Te", 0.2762, 0.2298, 0.9952], ["Te", 0.2757, 0.2304, 0.1258], ["Mo", 0.7807, 0.8957, 0.0603], ["Te", 0.4423, 0.5633, 0.9954], ["Te", 0.4415, 0.5631, 0.1255], ["Mo", 0.6096, 0.0673, 0.0615], ["Te", 0.2748, 0.7307, 0.9954], ["Te", 0.2754, 0.7304, 0.1258], ["Mo", 0.7803, 0.3962, 0.061], ["Te", 0.444, 0.0627, 0.9966], ["Te", 0.4422, 0.0641, 0.1261], ["Mo", 0.9363, 0.7245, 0.0611], ["Te", 0.6098, 0.3975, 0.9984], ["Te", 0.6088, 0.3962, 0.1232], ["Mo", 0.9366, 0.2251, 0.0604], ["Te", 0.6089, 0.8967, 0.9981], ["Te", 0.6098, 0.8945, 0.123], ["O", 0.837, 0.7163, 0.4695], ["Si", 0.805, 0.7395, 0.6568], ["O", 0.5195, 0.117, 0.2876], ["Si", 0.8445, 0.4859, 0.5485], ["Si", 0.6347, 0.5522, 0.5818], ["Si", 0.1065, 0.1214, 0.5898], ["O", 0.4943, 0.4375, 0.5934], ["Si", 0.7647, 0.412, 0.8042], ["O", 0.8503, 0.0286, 0.7049], ["Si", 0.2902, 0.5401, 0.6106], ["O", 0.1673, 0.818, 0.6085], ["Si", 0.538, 0.2745, 0.4255], ["O", 0.7067, 0.1781, 0.7314], ["O", 0.5224, 0.2004, 0.4742], ["O", 0.4045, 0.2817, 0.4226], ["O", 0.4201, 0.3303, 0.771], ["Si", 0.3172, 0.3071, 0.8171], ["O", 0.6252, 0.6602, 0.5463], ["O", 0.9154, 0.5761, 0.423], ["Si", 0.929, 0.8566, 0.3337], ["O", 0.3339, 0.019, 0.5348], ["O", 0.6415, 0.9654, 0.655], ["O", 0.6183, 0.8029, 0.2648], ["O", 0.4859, 0.2347, 0.8985], ["O", 0.1747, 0.5669, 0.6061], ["O", 0.1126, 0.9966, 0.6045], ["O", 0.9197, 0.1568, 0.7874], ["Si", 0.5779, 0.4625, 0.2686], ["O", 0.0553, 0.9046, 0.3032], ["Si", 0.7764, 0.265, 0.6198], ["O", 0.2627, 0.3779, 0.4498], ["O", 0.7432, 0.8852, 0.4998], ["O", 0.2684, 0.4529, 0.6564], ["Si", 0.7118, 0.7485, 0.7539], ["O", 0.2927, 0.0905, 0.7477], ["O", 0.4162, 0.4358, 0.8425], ["O", 0.7602, 0.2838, 0.822], ["O", 0.4628, 0.3992, 0.2315], ["Si", 0.3165, 0.29, 0.4678], ["O", 0.9812, 0.6085, 0.555], ["O", 0.2959, 0.9364, 0.2619], ["Si", 0.9299, 0.7166, 0.429], ["Al", 0.1261, 0.6614, 0.5806], ["Si", 0.3618, 0.3713, 0.564], ["O", 0.0737, 0.27, 0.7174], ["O", 0.3996, 0.672, 0.3951], ["Si", 0.2145, 0.7829, 0.7829], ["O", 0.6166, 0.0119, 0.8079], ["O", 0.8805, 0.2395, 0.6435], ["O", 0.1305, 0.551, 0.2392], ["O", 0.3249, 0.1387, 0.3202], ["O", 0.6794, 0.3877, 0.4191], ["Si", 0.2584, 0.5612, 0.2601], ["Si", 0.9267, 0.2458, 0.4446], ["Si", 0.7188, 0.9095, 0.6799], ["O", 0.1414, 0.6612, 0.7495], ["Al", 0.3098, 0.0986, 0.3859], ["O", 0.6943, 0.6139, 0.6327], ["O", 0.0814, 0.8292, 0.4417], ["Al", 0.2057, 0.3028, 0.6755], ["O", 0.2973, 0.4583, 0.5642], ["Al", 0.0499, 0.5492, 0.7935], ["O", 0.6248, 0.7641, 0.3561], ["Al", 0.2205, 0.8253, 0.4089], ["Si", 0.3767, 0.1246, 0.8663], ["O", 0.1341, 0.916, 0.6898], ["O", 0.6733, 0.1379, 0.5923], ["O", 0.2363, 0.571, 0.4886], ["Si", 0.472, 0.961, 0.822], ["O", 0.2798, 0.0031, 0.8976], ["Si", 0.8233, 0.4291, 0.4389], ["Al", 0.1434, 0.0036, 0.4573], ["O", 0.9106, 0.7575, 0.3761], ["O", 0.5146, 0.2284, 0.7112], ["O", 0.5557, 0.3509, 0.3075], ["Al", 0.8925, 0.0257, 0.5022], ["O", 0.2689, 0.5709, 0.317], ["O", 0.9289, 0.9772, 0.3594], ["Si", 0.1825, 0.4497, 0.4537], ["O", 0.462, 0.7529, 0.5074], ["O", 0.0456, 0.3507, 0.4748], ["O", 0.2529, 0.9406, 0.3641], ["O", 0.6564, 0.4323, 0.8296], ["O", 0.4437, 0.9467, 0.6106], ["O", 0.7282, 0.5141, 0.5563], ["O", 0.3152, 0.2603, 0.6874], ["O", 0.3845, 0.6803, 0.2383], ["Si", 0.4944, 0.8143, 0.2578], ["O", 0.3657, 0.8653, 0.7832], ["O", 0.8077, 0.7859, 0.299], ["O", 0.7292, 0.4003, 0.7466], ["Al", 0.9501, 0.1748, 0.6745], ["O", 0.0554, 0.4108, 0.7892], ["O", 0.8013, 0.8667, 0.7875], ["O", 0.8585, 0.3217, 0.4218], ["Si", 0.1516, 0.9732, 0.7439], ["O", 0.3093, 0.0231, 0.4448], ["O", 0.0747, 0.1774, 0.6395], ["O", 0.7774, 0.8529, 0.6411], ["O", 0.163, 0.6896, 0.833], ["Al", 0.7392, 0.1559, 0.7898], ["Si", 0.6577, 0.7323, 0.3049], ["O", 0.9839, 0.0001, 0.4555], ["O", 0.1686, 0.4889, 0.4004], ["O", 0.8426, 0.1278, 0.4792], ["Si", 0.3174, 0.7212, 0.4952], ["O", 0.9063, 0.5271, 0.8098], ["O", 0.9973, 0.0826, 0.5508], ["O", 0.8016, 0.7286, 0.7142], ["O", 0.8211, 0.4265, 0.4957], ["Si", 0.0112, 0.0699, 0.4018], ["O", 0.6403, 0.8046, 0.7195], ["O", 0.1547, 0.0837, 0.3977], ["Si", 0.0598, 0.288, 0.7764], ["O", 0.4954, 0.1819, 0.3768], ["Al", 0.9097, 0.0102, 0.7649], ["Si", 0.0871, 0.8761, 0.6361], ["O", 0.2161, 0.1519, 0.4855], ["O", 0.708, 0.5035, 0.2404], ["O", 0.2636, 0.7577, 0.5438], ["O", 0.7098, 0.3109, 0.6581], ["Al", 0.2143, 0.9637, 0.3057], ["Si", 0.4387, 0.9697, 0.2697], ["O", 0.9874, 0.1882, 0.4046], ["O", 0.4116, 0.3633, 0.5111], ["O", 0.5138, 0.9958, 0.4938], ["O", 0.3026, 0.8023, 0.4546], ["O", 0.1826, 0.289, 0.7993], ["O", 0.2522, 0.2329, 0.5816], ["O", 0.2902, 0.178, 0.8421], ["O", 0.5841, 0.5807, 0.2969], ["O", 0.45, 0.8661, 0.3048], ["Al", 0.5314, 0.738, 0.5623], ["Si", 0.6653, 0.2767, 0.713], ["O", 0.4351, 0.878, 0.8712], ["O", 0.1492, 0.87, 0.7809], ["O", 0.8393, 0.3784, 0.5824], ["O", 0.4425, 0.0766, 0.8279], ["O", 0.6179, 0.6196, 0.7793], ["O", 0.4283, 0.6668, 0.6081], ["Si", 0.2617, 0.6168, 0.3704], ["O", 0.1988, 0.7039, 0.371], ["Si", 0.5509, 0.7486, 0.4062], ["Al", 0.3168, 0.9058, 0.5753], ["O", 0.5896, 0.6699, 0.4425], ["Si", 0.5891, 0.9903, 0.6051], ["O", 0.9398, 0.7695, 0.6353], ["Si", 0.4799, 0.2038, 0.3175], ["Si", 0.3885, 0.2267, 0.7264], ["O", 0.594, 0.8849, 0.4282], ["Al", 0.7058, 0.7283, 0.4853], ["O", 0.0514, 0.018, 0.7542], ["Al", 0.6, 0.9159, 0.4894], ["O", 0.5047, 0.9332, 0.2255], ["Si", 0.4222, 0.0524, 0.4881], ["O", 0.2582, 0.434, 0.2423], ["Al", 0.5526, 0.4774, 0.808], ["O", 0.612, 0.9073, 0.5643], ["H", 0.3907, 0.4115, 0.2354], ["H", 0.1166, 0.6206, 0.2439], ["H", 0.1827, 0.3706, 0.2269], ["H", 0.7831, 0.5767, 0.2514], ["H", 0.5023, 0.8843, 0.8908], ["H", 0.2014, 0.9963, 0.9075], ["H", 0.5573, 0.3013, 0.8815], ["H", 0.197, 0.7142, 0.8649]]}, "definitions": "The barrier for holes is the channel's valence edge less the insulator's, and that for electrons is the insulator's conduction edge less the channel's. By our own rule, the glass's valence edge passes over one filled level for every 20 anions, which in oxides usually puts it 0.2 to 0.7 eV under the highest, and with nitrogen can put it further. Its conduction edge passes over up to as many empty levels that are spread over fewer than ten atoms.", "run_times": ["r²SCAN and HSE06 on the channel in our DFT code, 2 runs (3 to 12 atoms): 17 to 235 s each on 16 vCPUs (AMD EPYC, Intel Xeon).", "melt, quench and vibrations of the glass with PET-MAD, 6 runs (114 atoms): 998 to 3,211 s each on 4 vCPUs (AMD EPYC, Intel Xeon).", "r²SCAN relaxation of the glass in our DFT code, 6 runs (114 atoms): 89 to 119 s each on 16 vCPUs (AMD EPYC).", "levels of the glass in our DFT code, once with HSE06 and twice with dielectric-dependent PBE0, 6 runs (114 atoms): 182 to 553 s each on 16 vCPUs (AMD EPYC).", "melt and quench of the film with PET-MAD, 16 runs (166 atoms): 1,006 to 2,527 s each on 4 vCPUs (AMD EPYC, Intel Xeon).", "relaxation of the sheet on the film with PET-MAD and D3, 16 runs (202 atoms): 273 to 831 s each on 4 vCPUs (AMD EPYC, Intel Xeon).", "r²SCAN+rVV10 relaxation of the stack in our DFT code, 16 runs (202 atoms): 99 to 163 s each on 16 vCPUs (AMD EPYC, Intel Xeon)."]}